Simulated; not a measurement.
{"formula": "NaNbS6", "space_group": "Cc", "property": "large polarons", "method": {"name": "r²SCAN, by Fröhlich's model and Feynman's solution of it, from the band masses, the Born charges and the vibrations at Γ", "program": "dft", "known_error": "In our tests on six simple semiconductors and halides, the electrons' coupling lay within 20% of the value that follows from measurements in five (listed by Devreese, arXiv:cond-mat/0004497) and was half of it in CuCl (whose measured phonon we took from memory), and holes, edges of d or f bands and compounds of Pb, Bi or Po weren't tested."}, "notes": ["Masses are in electron masses, at the polar phonons' energy from each band edge, and α is the Fröhlich coupling. The model leaves out short-range forces, which can trap a carrier whatever its α.", "Here k is in the reciprocal vectors of the cell that is given.", "The remaining notes are on the crystal's structure and ground state.", "The gap in r²SCAN is typically 20 to 30% too narrow, by our tests."], "values": {"electron_frohlich_coupling": 3.06, "electron_polaron_binding_meV": 65, "electron_polaron_mass_m_e": 6.5, "hole_frohlich_coupling": 2.59, "hole_polaron_binding_meV": 55, "hole_polaron_mass_m_e": 5.1, "mean_longitudinal_polar_phonon_meV": 20}, "structure": {"cell": {"a": 7.547, "b": 12.801, "c": 7.237, "beta": 97.36}, "sites": [["Na", "4a", 0, 0.1685, 0], ["Nb", "4a", 0.0086, 0.4862, 0.2526], ["S", "4a", 0.1035, 0.3618, 0.517], ["S", "4a", 0.1598, 0.3907, 0.0101], ["S", "4a", 0.2576, 0.0268, 0.4687], ["S", "4a", 0.3117, 0.1402, 0.2825], ["S", "4a", 0.3347, 0.4707, 0.1999], ["S", "4a", 0.401, 0.1943, 0.826]], "relaxed_in": "r²SCAN", "starting_structure": "a calculated one from the Materials Cloud three-dimensional crystals database, as copied in the data set Massive Atomic Diversity"}, "ground_state": {"method": "r²SCAN", "program": "dft", "energy_above_hull_meV_per_atom": 0, "magnetic_order": "none"}, "notes_on_the_results": {"notes": ["ε∞ is 5.87 and ε₀ is 8.75, and 1/ε∞ − 1/ε₀, as a mean over directions, is 0.0577. The longitudinal polar modes that screen most lie between 11 and 40 meV. One mean stands for them only roughly.", "Electrons, at a point near k = (0.24, 0, 0.22): the conductivity mass is 3.3, and α uses ⟨√m⟩² = 3.7. Summed over the polar modes, α is 3.06, and with a mean phonon of 20 meV the length √(ħ/2mω) is 7.1 Å. The polaron is bound by 64.6 meV, and its mass is 6.5. By direction and band, the masses run from about 2.3 to 7.6 or more, so one mass stands for them only roughly.", "Holes, at a point near k = (0.49, 0.01, −0.01): the conductivity mass is 2.8, and α uses ⟨√m⟩² = 2.8. Summed over the polar modes, α is 2.59, and with a mean phonon of 20 meV the length √(ħ/2mω) is 8.1 Å. The polaron is bound by 54.9 meV, and its mass is 5.1. With the band's anisotropy, the coupling adds to the polaron's mass, to first order, as α = 2.95 would in a round band. By direction and band, the masses run from about 1.4 to 7.0 or more, so one mass stands for them only roughly. Another valley at a point near k = (0.09, 0, 0.22), 0.06 eV further from the gap, is left out.", "Each band within 0.12 eV of an edge is calculated out to 0.4 Å⁻¹ from it, and interpolated smoothly between the calculated directions. The conductivity mass is from the carriers' mean squared speed in those bands, by Boltzmann's weights. Their kT is set to two fifths of the phonons' energy, so that a parabolic band's current would be carried at that energy.", "For the coupling and the range of masses, a band is taken as a parabola in each direction, which understates α and the polaron's mass where it flattens further out. Where it doesn't reach the phonons' energy, the parabola is fitted where it comes nearest to that, and is rough. In the coupling, a split-off band counts by its Boltzmann factor at 300 K, or is left out if it's over 0.04 eV away and flat in some direction. A polaron's mass is the conductivity mass times the factor that Feynman's whole solution gives for the ellipsoid that best fits its band."]}, "run_times": {"this_property": ["r²SCAN DFPT Γ-point phonons, permittivity and Born charges with their ground state (16 atoms, 60 k-points, further k-points of its own for the field's response): 1.7 min on 16 vCPUs (Intel Xeon).", "r²SCAN single point with band energies, 2 runs (16 atoms, 30 k-points): 20 s (bands at 197 k-points) and 81 s (bands at 393 k-points) on 16 vCPUs (Intel Xeon).", "r²SCAN single point with band energies, 5 runs (16 atoms, 30 k-points): from 11 s (bands at 1 k-point) to 17 s (bands at 10 k-points) on 4 vCPUs (Intel Xeon), summing to 72 s.", "Together these used 59 vCPU-minutes."]}}